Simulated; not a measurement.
{"formula": "LiPdH2F8", "space_group": "P-1", "property": "magnetic ground state among collinear orders", "method": {"name": "r²SCAN+rVV10", "program": "dft", "known_error": "On insulators without a U in our tests, it told rightly whether a magnet has a net moment or is an antiferromagnet in 124 of 135, missed measured ordered moments by 0.4 μB on average, and gave an order to 9 of 22 that really have none. Its competing phases and elements may have used any of our builds. Put on one zero, their energies agreed within 0.13 meV per atom in nine of ten, but about one magnetic run in fifty ended in another state."}, "notes": ["The moments are spins alone, and a site's is that within a sphere whose radius is about 0.4 of its atom's shortest bond.", "A label such as F2 counts that element's sites, in the structure's order.", "Without a U, the gap in r²SCAN+rVV10 of a compound with moments on an open d shell can be several times too narrow."], "caution": "Some of these results are doubtful; see the notes after them.", "structure": {"cell": {"a": 4.465, "b": 4.8, "c": 6.017, "alpha": 81.35, "beta": 89.01, "gamma": 89.14}, "sites": [["Li", "1a", 0, 0, 0], ["Pd", "1b", 0, 0, 0.5], ["H", "2i", 0.2534, 0.4961, 0.8522], ["F", "2i", 0.2344, 0.8225, 0.7463], ["F", "2i", 0.2329, 0.8602, 0.2786], ["F", "2i", 0.2346, 0.3192, 0.474], ["F", "2i", 0.2587, 0.3233, 0.9528]], "relaxed_in": "r²SCAN+rVV10", "starting_structure": "a calculated one from the Alexandria database"}, "values": {"magnetic_order": "ferromagnetic", "kind_of_order_is_decided_in_this_method": false, "net_moment_μB_per_formula_unit": 1.0, "magnetisation_T": 0.091, "site_moments_μB": {"Pd": 0.35, "F2": 0.09, "F3": 0.17}, "list_of_orders": [{"order": "parallel spins", "energy_meV_per_magnetic_atom": 0}, {"order": "spins opposed in none of the Pd–Pd pairs at 4.47 Å, none at 4.80 Å and all at 6.02 Å", "energy_meV_per_magnetic_atom": 0.1}, {"order": "spins opposed in all of the Pd–Pd pairs at 4.47 Å, none at 4.80 Å and none at 6.02 Å", "energy_meV_per_magnetic_atom": 1.7}, {"order": "spins opposed in all of the Pd–Pd pairs at 4.47 Å, none at 4.80 Å and all at 6.02 Å", "energy_meV_per_magnetic_atom": 1.8}]}, "ground_state": {"method": "r²SCAN+rVV10", "program": "dft", "energy_above_hull_meV_per_atom": 27}, "notes_on_the_results": {"notes": ["By their coarse meshes of k-points, the list's energies can be several meV off.", "The magnetic order is undecided, since the lowest states are too close to rank with confidence. One of them has opposed spins and no net moment, and the values are for another.", "This is the lowest state found from ten collinear starts. The list's distances and energies, per Pd, are from rougher runs with fewer k-points, on the structure relaxed from parallel spins. With the full k-points, and relaxed only where that promised a gain, the best other state lies 0.1 meV per Pd higher. The list leaves out further states, from +4.6 up."]}}